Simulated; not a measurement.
{"material": "Hf₃Rh₅ on In₂AsP(001)", "family": "metallic compounds on III–V and II–VI semiconductors", "design": {"semiconductor": "In2AsP", "face": "(001)", "contact": "Hf3Rh5"}, "name": "Hf₃Rh₅ on In₂AsP(001)", "semiconductor": "In2AsP", "semiconductor_face": "(001)", "contact": "Hf3Rh5", "contact_structure": "relaxed from COD 1523697", "contact_space_group": "Pbam", "spin": "none, so any magnetic order is left out", "terminating_element": null, "segregated_element": null, "method": "Periodic cells of alternating semiconductor and contact, each with two interfaces and its own orientation of the contact, which takes the strain. The learned potential PET-MAD chose each cell's endings and arrangement. Our DFT code then relaxed all but the semiconductor's middle in r²SCAN (with that build's own PAW datasets, at 480 eV). That build's own runs of the bulk crystals set its energies and levels against tables of the crystals' lattices, energies of formation and HSE06 band edges. Those tables and the comparison with measurements were made beforehand, with older builds of our DFT code. A barrier joins r²SCAN's Fermi level to the bulk's HSE06 band edges through the electrostatic potential in that middle, with spin–orbit coupling in the valence edge. It and the interface energy are means of the cell's two interfaces. The interface energy is against the bulk semiconductor and the strained contact, whose strain energy is the learned potential's, at the chemical potentials given, which are in the middle of any range that is left free, and against the pure element for any added atoms. That with no reservoir has each cell at the potentials that favour it least, of those that the two crystals allow with the difference between the two mixed elements held as given. A relaxation has settled once its forces are under 0.12 eV/Å and the next step promises under 0.03 eV, or once they are under 0.35 eV/Å and two steps have gained under 0.03 eV.", "check_against_measurements": {"summary": "This method failed its comparison with measurements on such contacts. Against 47 published barriers of cleanly laid contacts on III–V crystals, nearly all pure metals and two on an antimony-covered face, it was 0.30 eV off (root mean square), and 0.19 eV too low on average. The difference between two contacts on one crystal was 0.22 eV off, which is worse than the 0.17 eV of predicting none, though the difference between two semiconductors under one metal did beat that. These compounds, the ordered alloys and interface energies are unchecked. So these values are this method's, and aren't known to be a real contact's.", "properties": {}}, "notes": ["arsenic's chemical potential is against its layers as r²SCAN relaxed them, which lie much further apart than in grey arsenic", "every interface is clean and at 0 K; the search lets the outer 3 to 4 Å of each crystal mix, which for a reactive metal can take up most or all of the contact, as that may be only 11 Å thick", "the search is short and can miss the lowest arrangement, and the barriers have no image lowering or band bending", "the k-mesh is shifted to leave out the zone's centre, so states at a band's very edge aren't sampled; a negative barrier means that the Fermi level lies in the band, and its size is rough", "VASP supplied the band edges' small steps from the k-mesh to the true extrema, and the spin–orbit shift", "the two mixed elements' chemical potentials differ as the energies of formation of InAs and InP do, or as nearly as the contact allows", "In₂AsP is an ordered crystal, which stands for the alloy with equal parts"], "caution": "Some of these results are doubtful; see the notes after them.", "electron_barrier_eV": -0.12, "hole_barrier_eV": 0.87, "hse06_band_gap_eV": 0.75, "interface_energy_J_per_m2": 0.61, "interface_energy_with_no_reservoir_J_per_m2": 1.03, "values_are": "means over the cells", "cells_without_a_result": 0, "barrier_standard_error_eV": 0.19, "barrier_standard_error_is": "from the difference between a cell's two interfaces", "chemical_potentials_against_the_elements_eV": {"In": -0.37, "As": -0.39, "P": -0.37, "Hf": -1.26, "Rh": -0.76}, "cells": [{"contact_face": "(110)", "contact_strains_percent": [4.6, -0.4], "area_angstrom2": 108.3, "formula": "As30Hf33In55P30Rh60", "electron_barrier_eV": -0.12, "hole_barrier_eV": 0.87, "interface_energy_J_per_m2": 0.61, "rough_electron_barriers_at_the_semiconductors_upper_and_lower_faces_from_the_field_in_its_middle_eV": [-0.3, 0.07], "k_mesh": [4, 2, 1], "largest_force_eV_per_angstrom": 0.061, "relaxation_settled": true, "thickest_mixed_layer_angstrom": 2.0, "contact_atoms": 93, "contact_atoms_over_3.6_angstrom_from_the_semiconductors": 50, "structure_from_the_learned_potential": {"lattice_angstrom": [[-0.0, 8.496, 0.0], [-12.742, 0.0, 0.0], [-0.766, 1.998, 42.319]], "species": ["Rh", "Rh", "Rh", "Rh", "Hf", "Rh", "Rh", "Hf", "Hf", "Rh", "Hf", "P", "Rh", "Rh", "P", "Rh", "Hf", "Hf", "Rh", "Rh", "Rh", "Rh", "P", "P", "Rh", "Rh", "P", "P", "In", "In", "In", "In", "In", "In", "In", "As", "As", "As", "As", "As", "As", "In", "In", "In", "In", "In", "In", "P", "P", "P", "P", "P", "P", "In", "In", "In", "In", "In", "In", "As", "As", "As", "As", "As", "As", "In", "In", "In", "In", "In", "In", "P", "P", "P", "P", "P", "P", "In", "In", "In", "In", "In", "In", "As", "As", "As", "As", "As", "As", "In", "In", "In", "In", "In", "In", "P", "P", "P", "P", "P", "P", "In", "In", "In", "In", "In", "In", "As", "As", "As", "As", "As", "As", "In", "In", "In", "In", "In", "In", "P", "P", "P", "P", "P", "P", "In", "In", "In", "In", "In", "In", "Hf", "As", "As", "As", "As", "As", "As", "Rh", "Rh", "Rh", "Rh", "Hf", "Hf", "Rh", "Rh", "Rh", "Rh", "Hf", "Hf", "Rh", "Rh", "Hf", "Rh", "Rh", "Hf", "Rh", "Rh", "Rh", "Rh", "Hf", "Hf", "Rh", "Rh", "Rh", "Rh", "Hf", "Hf", "Hf", "Hf", "Rh", "Rh", "Rh", "Rh", "Hf", "Hf", "Rh", "Rh", "Rh", "Rh", "Hf", "Hf", "Rh", "Rh", "Rh", "Rh", "Hf", "Hf", "Rh", "Rh", "Rh", "Rh", "Hf", "Hf", "Rh", "Rh", "Rh", "Rh", "Hf", "Hf", "Hf", "Hf", "Rh", "Rh", "Rh", "Rh", "Hf", "Hf"], "cartesian_positions_angstrom": [[-7.151, 0.04, -17.223], [-7.325, 4.555, -17.199], [-12.098, 6.529, -17.103], [-12.22, 2.141, -16.935], [-1.01, 4.349, -16.289], [-2.862, 2.316, -16.278], [-2.878, 6.437, -16.194], [-1.109, 0.018, -16.179], [-4.792, 4.301, -16.084], [-9.056, 6.61, -16.062], [-4.704, 0.202, -15.897], [-10.18, 2.171, -15.824], [-6.695, 2.301, -15.694], [-6.204, 6.522, -15.278], [-11.064, 6.053, -15.129], [-11.229, 8.415, -15.167], [-8.397, 0.49, -14.925], [-8.526, 4.04, -14.908], [-11.453, 3.876, -14.812], [-0.479, 6.279, -14.486], [-0.55, 1.862, -14.287], [-2.793, 4.369, -14.25], [-4.177, 6.296, -14.171], [-2.719, 1.712, -14.108], [-4.812, 2.381, -13.86], [-2.606, 7.965, -13.851], [-7.993, 6.489, -13.85], [-7.143, 2.267, -13.396], [-10.809, 1.859, -13.033], [-0.277, 4.376, -12.556], [-0.155, 8.092, -12.483], [-4.365, 0.449, -11.98], [-4.213, 4.072, -11.92], [-8.523, 8.462, -11.939], [-8.415, 4.348, -11.918], [-10.763, 4.214, -10.694], [-10.809, 8.424, -10.591], [-2.115, 8.477, -10.6], [-2.012, 4.239, -10.509], [-6.405, 8.523, -10.419], [-6.312, 4.359, -10.39], [-10.634, 6.285, -8.987], [-10.636, 2.122, -9.01], [-6.358, 6.437, -8.854], [-6.379, 2.18, -8.902], [-2.13, 6.392, -8.979], [-2.099, 2.088, -8.972], [-8.495, 6.372, -7.501], [-8.495, 2.124, -7.501], [-4.247, 6.372, -7.501], [-4.247, 2.124, -7.501], [-0.0, 6.372, -7.501], [-0.0, 2.124, -7.501], [-8.495, 8.496, -6.048], [-8.495, 4.248, -6.048], [-4.247, 8.496, -6.048], [-4.247, 4.248, -6.048], [0.0, 0.0, -6.048], [-0.0, 4.248, -6.048], [-10.618, 8.496, -4.501], [-10.618, 4.248, -4.501], [-6.371, 8.496, -4.501], [-6.371, 4.248, -4.501], [-2.124, 8.496, -4.501], [-2.124, 4.248, -4.501], [-10.618, 6.372, -2.952], [-10.618, 2.124, -2.952], [-6.371, 6.372, -2.952], [-6.371, 2.124, -2.952], [-2.124, 6.372, -2.952], [-2.124, 2.124, -2.952], [-8.495, 6.372, -1.5], [-8.495, 2.124, -1.5], [-4.247, 6.372, -1.5], [-4.247, 2.124, -1.5], [-0.0, 6.372, -1.5], [-0.0, 2.124, -1.5], [-8.495, 8.496, -0.047], [-8.495, 4.248, -0.047], [-4.247, 8.496, -0.047], [-4.247, 4.248, -0.047], [0.0, 0.0, -0.047], [-0.0, 4.248, -0.047], [-10.618, 8.496, 1.5], [-10.618, 4.248, 1.5], [-6.371, 8.496, 1.5], [-6.371, 4.248, 1.5], [-2.124, 8.496, 1.5], [-2.124, 4.248, 1.5], [-10.618, 6.372, 3.048], [-10.618, 2.124, 3.048], [-6.371, 6.372, 3.048], [-6.371, 2.124, 3.048], [-2.124, 6.372, 3.048], [-2.124, 2.124, 3.048], [-8.495, 6.372, 4.501], [-8.495, 2.124, 4.501], [-4.247, 6.372, 4.501], [-4.247, 2.124, 4.501], [-0.0, 6.372, 4.501], [-0.0, 2.124, 4.501], [-8.495, 8.496, 5.954], [-8.495, 4.248, 5.954], [-4.247, 8.496, 5.954], [-4.247, 4.248, 5.954], [0.0, 0.0, 5.954], [-0.0, 4.248, 5.954], [-10.618, 8.496, 7.501], [-10.618, 4.248, 7.501], [-6.371, 8.496, 7.501], [-6.371, 4.248, 7.501], [-2.124, 8.496, 7.501], [-2.124, 4.248, 7.501], [-10.618, 6.374, 8.971], [-10.723, 2.122, 9.056], [-6.373, 6.374, 9.033], [-6.414, 2.126, 9.03], [-2.036, 6.372, 9.028], [-2.015, 2.124, 9.07], [-8.542, 6.359, 10.424], [-8.591, 2.104, 10.439], [-4.19, 6.4, 10.453], [-12.638, 6.313, 10.49], [-4.212, 2.153, 10.45], [0.002, 2.08, 10.778], [-8.66, 4.235, 11.841], [-8.607, 8.474, 11.853], [-4.254, 0.031, 11.868], [-4.272, 4.287, 11.869], [-12.254, 8.04, 12.347], [-12.102, 4.619, 12.382], [-0.965, 2.129, 13.214], [-6.49, 4.202, 13.311], [-6.457, 8.435, 13.334], [-2.951, 4.271, 14.183], [-2.942, 8.466, 14.187], [-9.711, 0.024, 14.339], [-9.688, 4.254, 14.376], [-11.183, 6.394, 14.44], [-11.248, 2.139, 14.464], [-0.572, 0.07, 14.7], [-0.578, 4.191, 14.7], [-5.682, 2.115, 14.937], [-5.645, 6.331, 14.939], [-2.854, 2.122, 15.321], [-2.799, 6.368, 15.367], [-7.395, 0.017, 15.649], [-7.399, 4.255, 15.642], [-9.141, 6.403, 16.314], [-9.126, 2.109, 16.341], [-4.614, -0.0, 16.414], [-4.615, 4.24, 16.442], [-0.149, 6.376, 16.479], [-11.111, 4.268, 16.468], [-11.111, 0.006, 16.477], [-0.159, 2.135, 16.508], [-1.805, -0.008, 17.181], [-1.806, 4.264, 17.185], [-6.581, 2.144, 17.38], [-6.575, 6.366, 17.362], [-3.592, 2.121, 17.897], [-3.584, 6.378, 17.878], [-8.676, 0.012, 18.117], [-8.686, 4.26, 18.08], [-10.766, 2.134, 18.473], [-10.761, 6.381, 18.46], [-12.376, -0.0, 18.882], [-12.372, 4.262, 18.878], [-6.012, 0.0, 18.801], [-6.013, 4.261, 18.853], [-1.201, 2.128, 19.205], [-1.207, 6.377, 19.205], [-3.313, 0.006, 19.559], [-3.319, 4.253, 19.543], [-8.416, 2.17, 19.804], [-8.422, 6.348, 19.816], [-5.425, 2.122, 20.226], [-5.426, 6.389, 20.244], [-10.176, 0.008, 20.498], [-10.17, 4.268, 20.504], [-11.817, 2.137, 21.233], [-11.82, 6.372, 21.246], [-0.972, -0.003, 21.29], [-0.981, 4.262, 21.271], [-7.363, 0.016, 21.226], [-7.368, 4.266, 21.388], [-2.883, 2.124, 21.284], [-2.892, 6.379, 21.3], [-4.542, 0.033, 22.049], [-4.52, 4.237, 22.036], [-9.3, 2.232, 22.339], [-9.314, 6.321, 22.358], [-6.287, 2.107, 22.772], [-6.301, 6.418, 22.775], [-11.382, -0.012, 23.006], [-11.394, 4.281, 23.028], [-0.751, 2.124, 23.337], [-0.751, 6.357, 23.385], [-2.388, 0.022, 23.652], [-2.367, 4.213, 23.636], [-8.731, 0.039, 23.604], [-8.686, 4.28, 23.92], [-3.962, 2.117, 24.181], [-3.901, 6.388, 24.047], [-5.962, -0.001, 24.466], [-5.956, 4.252, 24.413], [-11.092, 2.133, 24.61], [-11.142, 6.377, 24.712]]}, "structure_relaxed_in_r2scan": {"lattice_angstrom": [[0.0, 8.496, 0.0], [-12.742, 0.0, 0.0], [-0.745, 2.011, 42.353]], "species": ["Rh", "Rh", "Rh", "Rh", "Hf", "Rh", "Rh", "Hf", "Hf", "Rh", "Hf", "P", "Rh", "Rh", "P", "Rh", "Hf", "Hf", "Rh", "Rh", "Rh", "Rh", "P", "P", "Rh", "Rh", "P", "P", "In", "In", "In", "In", "In", "In", "In", "As", "As", "As", "As", "As", "As", "In", "In", "In", "In", "In", "In", "P", "P", "P", "P", "P", "P", "In", "In", "In", "In", "In", "In", "As", "As", "As", "As", "As", "As", "In", "In", "In", "In", "In", "In", "P", "P", "P", "P", "P", "P", "In", "In", "In", "In", "In", "In", "As", "As", "As", "As", "As", "As", "In", "In", "In", "In", "In", "In", "P", "P", "P", "P", "P", "P", "In", "In", "In", "In", "In", "In", "As", "As", "As", "As", "As", "As", "In", "In", "In", "In", "In", "In", "P", "P", "P", "P", "P", "P", "In", "In", "In", "In", "In", "In", "Hf", "As", "As", "As", "As", "As", "As", "Rh", "Rh", "Rh", "Rh", "Hf", "Hf", "Rh", "Rh", "Rh", "Rh", "Hf", "Hf", "Rh", "Rh", "Hf", "Rh", "Rh", "Hf", "Rh", "Rh", "Rh", "Rh", "Hf", "Hf", "Rh", "Rh", "Rh", "Rh", "Hf", "Hf", "Hf", "Hf", "Rh", "Rh", "Rh", "Rh", "Hf", "Hf", "Rh", "Rh", "Rh", "Rh", "Hf", "Hf", "Rh", "Rh", "Rh", "Rh", "Hf", "Hf", "Rh", "Rh", "Rh", "Rh", "Hf", "Hf", "Rh", "Rh", "Rh", "Rh", "Hf", "Hf", "Hf", "Hf", "Rh", "Rh", "Rh", "Rh", "Hf", "Hf"], "cartesian_positions_angstrom": [[-7.155, 0.009, -17.248], [-7.322, 4.558, -17.223], [-12.127, 6.574, -17.187], [-12.222, 2.13, -16.984], [-0.962, 4.34, -16.337], [-2.87, 2.315, -16.309], [-2.835, 6.394, -16.233], [-1.127, 0.011, -16.239], [-4.804, 4.316, -16.106], [-9.024, 6.598, -16.072], [-4.69, 0.143, -15.952], [-10.217, 2.104, -15.802], [-6.611, 2.277, -15.702], [-6.229, 6.5, -15.303], [-11.043, 5.986, -15.282], [-11.237, 8.43, -15.263], [-8.375, 0.496, -14.953], [-8.542, 4.026, -14.969], [-11.422, 3.835, -14.86], [-0.442, 6.296, -14.548], [-0.568, 1.861, -14.331], [-2.731, 4.342, -14.324], [-4.176, 6.238, -14.19], [-2.738, 1.694, -14.146], [-4.783, 2.404, -13.809], [-2.637, 7.945, -13.922], [-8.014, 6.487, -13.87], [-7.134, 2.309, -13.413], [-10.84, 1.817, -13.056], [-0.274, 4.331, -12.619], [-0.163, 8.086, -12.501], [-4.305, 0.471, -11.966], [-4.192, 4.155, -11.949], [-8.58, 8.484, -11.959], [-8.418, 4.338, -11.936], [-10.764, 4.225, -10.693], [-10.816, 8.376, -10.548], [-2.089, 8.476, -10.563], [-1.99, 4.261, -10.518], [-6.413, 8.52, -10.472], [-6.314, 4.38, -10.408], [-10.633, 6.256, -8.967], [-10.635, 2.113, -9.028], [-6.362, 6.454, -8.873], [-6.378, 2.179, -8.938], [-2.126, 6.388, -8.976], [-2.097, 2.113, -8.989], [-8.495, 6.372, -7.501], [-8.495, 2.124, -7.501], [-4.247, 6.372, -7.501], [-4.247, 2.124, -7.501], [0.0, 6.372, -7.501], [0.0, 2.124, -7.501], [-8.495, 8.496, -6.048], [-8.495, 4.248, -6.048], [-4.247, 8.496, -6.048], [-4.247, 4.248, -6.048], [0.0, 0.0, -6.048], [0.0, 4.248, -6.048], [-10.618, 8.496, -4.501], [-10.618, 4.248, -4.501], [-6.371, 8.496, -4.501], [-6.371, 4.248, -4.501], [-2.124, 8.496, -4.501], [-2.124, 4.248, -4.501], [-10.618, 6.372, -2.952], [-10.618, 2.124, -2.952], [-6.371, 6.372, -2.952], [-6.371, 2.124, -2.952], [-2.124, 6.372, -2.952], [-2.124, 2.124, -2.952], [-8.495, 6.372, -1.5], [-8.495, 2.124, -1.5], [-4.247, 6.372, -1.5], [-4.247, 2.124, -1.5], [0.0, 6.372, -1.5], [0.0, 2.124, -1.5], [-8.495, 8.496, -0.047], [-8.495, 4.248, -0.047], [-4.247, 8.496, -0.047], [-4.247, 4.248, -0.047], [0.0, 0.0, -0.047], [0.0, 4.248, -0.047], [-10.618, 8.496, 1.5], [-10.618, 4.248, 1.5], [-6.371, 8.496, 1.5], [-6.371, 4.248, 1.5], [-2.124, 8.496, 1.5], [-2.124, 4.248, 1.5], [-10.618, 6.372, 3.048], [-10.618, 2.124, 3.048], [-6.371, 6.372, 3.048], [-6.371, 2.124, 3.048], [-2.124, 6.372, 3.048], [-2.124, 2.124, 3.048], [-8.495, 6.372, 4.501], [-8.495, 2.124, 4.501], [-4.247, 6.372, 4.501], [-4.247, 2.124, 4.501], [0.0, 6.372, 4.501], [0.0, 2.124, 4.501], [-8.495, 8.496, 5.954], [-8.495, 4.248, 5.954], [-4.247, 8.496, 5.954], [-4.247, 4.248, 5.954], [0.0, 0.0, 5.954], [0.0, 4.248, 5.954], [-10.618, 8.496, 7.501], [-10.618, 4.248, 7.501], [-6.371, 8.496, 7.501], [-6.371, 4.248, 7.501], [-2.124, 8.496, 7.501], [-2.124, 4.248, 7.501], [-10.64, 6.373, 9.002], [-10.76, 2.123, 9.081], [-6.379, 6.372, 9.052], [-6.418, 2.124, 9.046], [-2.075, 6.372, 9.029], [-2.042, 2.123, 9.086], [-8.553, 6.372, 10.445], [-8.603, 2.121, 10.436], [-4.2, 6.376, 10.462], [-12.696, 6.368, 10.496], [-4.23, 2.128, 10.449], [-0.042, 2.117, 10.791], [-8.554, 4.238, 11.86], [-8.543, 8.502, 11.865], [-4.207, 0.008, 11.887], [-4.203, 4.25, 11.888], [-12.218, 8.013, 12.425], [-12.208, 4.743, 12.441], [-0.848, 2.132, 13.239], [-6.42, 4.252, 13.324], [-6.415, 8.497, 13.34], [-2.902, 4.268, 14.205], [-2.882, 8.493, 14.188], [-9.732, 0.026, 14.336], [-9.732, 4.249, 14.34], [-11.222, 6.385, 14.48], [-11.307, 2.14, 14.493], [-0.544, 0.044, 14.787], [-0.556, 4.222, 14.791], [-5.674, 2.138, 14.952], [-5.658, 6.37, 14.95], [-2.739, 2.13, 15.39], [-2.719, 6.384, 15.414], [-7.391, 0.007, 15.646], [-7.401, 4.262, 15.629], [-9.098, 6.391, 16.28], [-9.095, 2.128, 16.305], [-4.582, 0.012, 16.391], [-4.594, 4.251, 16.414], [-0.172, 6.387, 16.537], [-11.104, 4.272, 16.489], [-11.096, 0.002, 16.488], [-0.176, 2.131, 16.571], [-1.829, 0.006, 17.239], [-1.829, 4.264, 17.235], [-6.591, 2.163, 17.386], [-6.57, 6.351, 17.38], [-3.602, 2.132, 17.921], [-3.603, 6.382, 17.897], [-8.671, 0.011, 18.106], [-8.669, 4.259, 18.078], [-10.742, 2.134, 18.466], [-10.73, 6.386, 18.46], [-12.347, 0.002, 18.9], [-12.364, 4.268, 18.887], [-6.008, 0.005, 18.769], [-5.997, 4.262, 18.888], [-1.191, 2.128, 19.227], [-1.2, 6.389, 19.216], [-3.306, 0.008, 19.576], [-3.308, 4.257, 19.558], [-8.388, 2.152, 19.789], [-8.391, 6.364, 19.806], [-5.391, 2.109, 20.26], [-5.387, 6.409, 20.272], [-10.137, 0.009, 20.495], [-10.152, 4.265, 20.47], [-11.783, 2.144, 21.212], [-11.785, 6.369, 21.222], [-0.956, 0.003, 21.276], [-0.967, 4.262, 21.254], [-7.324, 0.015, 21.216], [-7.349, 4.264, 21.378], [-2.877, 2.126, 21.308], [-2.875, 6.378, 21.315], [-4.521, 0.018, 22.085], [-4.498, 4.247, 22.063], [-9.27, 2.271, 22.32], [-9.289, 6.273, 22.342], [-6.288, 2.116, 22.772], [-6.295, 6.404, 22.784], [-11.381, -0.019, 22.974], [-11.372, 4.272, 23.002], [-0.761, 2.144, 23.302], [-0.731, 6.36, 23.34], [-2.365, 0.011, 23.63], [-2.358, 4.229, 23.622], [-8.743, 0.033, 23.535], [-8.655, 4.282, 24.017], [-3.935, 2.115, 24.158], [-3.894, 6.384, 24.065], [-5.945, 0.003, 24.477], [-5.919, 4.24, 24.418], [-11.059, 2.131, 24.568], [-11.133, 6.362, 24.702]]}}], "notes_on_the_results": {"notes": ["in cell 1 the two interfaces together are rich in the semiconductor's anions, as the search could choose among a face's endings and add atoms; a real contact with fewer to draw on could have another barrier", "at electron barriers under 0.10 eV the Fermi level is inside r²SCAN's own conduction band, whose electrons may hold the barrier up", "in its cell the two crystals have mixed, so the interface isn't abrupt: the barrier there is that of the mixed layer found, and not of the contact's own crystal and face, and the interface energy includes the heat of that reaction, as far as this thin cell and short search let it go", "the search could add or remove atoms at the chemical potentials given, as if from a reservoir, and the interface energy includes what that gained; had the two crystals been their only source, with pure elements left over or the alloy's proportions shifted, the same cells would give 1.03 J/m², or less if those elements reacted in turn", "along (001) this ordered alloy is a stack of pure planes, and the search tried only three of each face's four endings, so which parent compound's layer meets the contact, and a surplus of up to a plane, may come from that limit or from only a slight preference"]}, "run_times": ["structure search with the learned potential PET-MAD (208 atoms): 982 s on 16 vCPUs (AMD EPYC).", "r²SCAN relaxation of a contact's cell in our DFT code (208 atoms): 632 s on 32 vCPUs (Intel Xeon).", "r²SCAN single point of a contact's cell in our DFT code (208 atoms): 180 s on 60 vCPUs (AMD EPYC).", "r²SCAN single point of the bulk semiconductor in our DFT code (4 atoms): 8 s on 16 vCPUs (Intel Xeon).", "r²SCAN single points of the bulk references in our DFT code, 6 runs (1 to 16 atoms): 6 to 56 s each on 8 vCPUs (AMD EPYC, Intel Xeon).", "r²SCAN single points of the bulk references in our DFT code (2 atoms): 6 s on 16 vCPUs (AMD EPYC)."]}